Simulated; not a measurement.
{"material": "ZrO2 with Fe on 12.5% of the cation sites and compensating vacancies on 3.12% of the O sites, stress-free", "series": ["ZrO2 with 4 X on cation sites and 2 anion vacancies, in a cell of 32 formula units, stress-free: the element X changes", "Fluorite oxides with 4 Fe on cation sites and 2 anion vacancies, in a cell of 32 formula units, stress-free: the host changes", "ZrO2 with 2n Fe on cation sites and n anion vacancies, in a cell of 32 formula units, stress-free: the number n changes"], "method": "Plane-wave PAW DFT in our DFT code, with static nuclei, in a neutral periodic cell of 32 formula units, Zr28Fe4O62. Structures were searched with the learned potential PET-MAD, which also proposed the steps, and relaxed on r²SCAN+rVV10's forces at the k-point (¼, ¼, ¼). Values in r²SCAN, PBEsol and LDA are each relaxed again in that functional, on its own lattice, and HSE06's are single points on the r²SCAN+rVV10 structures. Energies, gaps and charges are taken on four k-points that include Γ, after a search for lower electronic states, which also tries spin in the main method, and in the others if the gap is narrow. A gap is between the last filled and the first empty level there, a defect's included. The smooth cutoff is centred at 570 eV, or 510 eV in HSE06. The cell's edges are free and its angles held. The polar phase's long axis is a, its polar and spacer layers alternate along b, and its polar axis is c. Space groups are those of the pure oxides. The starting state was tested for a plateau by relaxing its atoms further, towards 0.001 eV/Å, and then its cell if they moved, and any fall of over 0.5 meV per formula unit was kept. The reversed states and any minimum on a route weren't tested so. The cations are in one fixed quasi-random arrangement. The moments of Fe start high and parallel, and there is no Hubbard U. The search for lower states seldom changes that order, though opposed moments can lie lower, and by unlike amounts in different structures. Coordinations are Hoppe's effective ones, with their weighted bond lengths. The dopants' and vacancies' sites aren't searched again in the reversed state, so it can differ in energy. Uniform reversal is a climbing elastic band on which the rows of anions along c are held in step, as is the ions' net shift along a and b. The atoms are otherwise free. A barrier is its top over the starting state. That top wasn't tested for a second unstable direction, so a lower way may lie beside it. The polarisation is half the charge that a reversal moves along c, by Berry phases. Those phases, and the images' and the reversed state's energies, are at (¼, ¼, ¼). The steepest slope is the field along c at which the band's own path would run downhill throughout. Nothing is relaxed in a field, so it only estimates the intrinsic coercive field. Real films switch by nuclei and moving walls, at lower fields. The free path holds no atoms, and its barrier depends on the cell's size. It was searched with PET-MAD, on which its way between the saddles rests. The other methods have only the saddle that is highest in the main one.", "known_errors": ["The checks against measurements give mean differences, for r²SCAN+rVV10 unless another method is named. Our marks were set beforehand. A value's is in brackets, and changes between compositions or stresses have to be within 50% of their size, with 80% going the right way.", "The polarisation by the tetragonal route, against spontaneous ones inferred from Y-doped HfO2 films: 12% off on 3 values (mark 20%). This met our marks.", "That polarisation, against √3 times the remanent one of (111) HfO2 films with Ce, Y or Zr: 2.1 times as large on 5 values (mark 20%); the changes are 46% off; 2 of 2 go the right way. This missed our marks. A remanent value counts only the part of a film that is polar and switches.", "The steepest slope of a uniform reversal's energy against its polarisation, on the route where it's least, against the coercive fields along c of (111) HfO2 films with Ce, Y or Zr: 7.7 times as large on 5 values (mark 50%). This missed our marks. Films switch by nuclei and moving walls.", "Barriers have no measured values. Other dopants weren't checked, nor the effects of vacancies or strain.", "VASP's r²SCAN+rVV10 differs by 4% on 22 barriers (of 74 meV per formula unit on average).", "In undoped crystals, on 24 barriers (of 106 meV per formula unit on average), the differences from the RPA are 5% for r²SCAN+rVV10, 7% for r²SCAN, 5% for PBEsol, 9% for LDA and 12% for HSE06.", "The free path is searched twice, the second time harder, and the lower sound one is kept. ", "Our DFT code warns that the Berry phases' mesh is coarse, but 2×2×4 k-points changed 15 polarisations by 0.3% at most.", "Another quasi-random arrangement of the dopants changed 48 uniform barriers by 11% on average, and 37 meV per formula unit at most."], "doubts": ["Some of these results are doubtful; see the notes after them."], "starting_state": {"r²SCAN+rVV10": {"a_b_c_A": [5.26, 5.045, 5.08], "volume_per_cation_site_A3": 33.7, "by_element": {"Fe": {"coordination": 5.1, "bond_A": 1.998, "bader_charge_e": 1.87}, "Zr": {"coordination": 6.4, "bond_A": 2.133, "bader_charge_e": 2.68}, "O": {"coordination": 3.3, "bond_A": 2.116, "bader_charge_e": -1.33}}, "mean_anion_shifts_from_fluorite_A": {"tetragonal_along_a": 0.359, "polar_along_c": 0.247, "antipolar_along_c": 0.271}, "moment_muB": 20.0}, "gap_eV": {"r²SCAN+rVV10": 1.67, "HSE06": 3.6}}, "uniform_reversal": {"by the tetragonal structure": {"motion": "The threefold oxygens go back through their fluorite sites, and the same layers end polar.", "no_band_to_a_reversed_state": "In r²SCAN+rVV10 the reversed state relaxed to a structure nearer to the tetragonal phase. It ended 0.30 Å rms from the pure tetragonal phase, with 1 atom over 0.7 Å from its sites, and 13% of the way to the antipolar phase.", "barrier_to_the_tetragonal_phase_meV_per_formula_unit": {"r²SCAN+rVV10": 15.5, "HSE06": 18.9}, "r²SCAN+rVV10": {"tetragonal_minimum": "yes", "anions'_mean_travel_against_the_cations_A": 0.187, "effective_charge_of_an_anion_over_that_travel_e": -1.92, "images": {"charge_switched_uC_per_cm2": [0.0, 5.5, 12.0, 20.3, 24.0, 28.8, 33.1], "energy_meV_per_formula_unit": [0.0, 3.2, 10.7, 15.6, 14.6, 11.3, 9.1], "largest_force_left_eV_per_A": 0.07}}, "top": {"r²SCAN+rVV10": {"a_b_c_A": [5.217, 5.067, 5.075], "volume_per_cation_site_A3": 33.54, "by_element": {"Fe": {"coordination": 4.8, "bond_A": 1.982, "bader_charge_e": 1.87}, "Zr": {"coordination": 6.3, "bond_A": 2.131, "bader_charge_e": 2.68}, "O": {"coordination": 3.1, "bond_A": 2.113, "bader_charge_e": -1.33}}, "mean_anion_shifts_from_fluorite_A": {"tetragonal_along_a": 0.308, "polar_along_c": 0.128, "antipolar_along_c": 0.14}, "moment_muB": 20.0}, "gap_eV": {"r²SCAN+rVV10": 1.81, "HSE06": 3.66}}}, "with the layers changing roles": {"motion": "The spacer layers turn polar as the polar ones turn into spacers. Halfway is the Pbcn structure, or the tetragonal one where the antipolar shift vanishes.", "barrier_meV_per_formula_unit": {"r²SCAN+rVV10": 59.0, "r²SCAN": 58.4, "PBEsol": 57.1, "LDA": 55.2, "HSE06": 61.8}, "polarisation_uC_per_cm2": {"r²SCAN+rVV10": 42.9, "r²SCAN": 40.5, "PBEsol": 43.8, "LDA": 45.6}, "steepest_slope_as_a_field_there_and_back_MV_per_cm": {"r²SCAN+rVV10": [8.9, 5.0], "r²SCAN": [11.0, 4.7], "PBEsol": [8.6, 5.2], "LDA": [6.7, 4.5]}, "reversed_state's_energy_meV_per_formula_unit": {"r²SCAN+rVV10": 48.3, "r²SCAN": 48.5, "PBEsol": 46.2, "LDA": 47.5}, "antipolar_shift_near_halfway_A": {"r²SCAN+rVV10": 0.04, "r²SCAN": 0.03, "PBEsol": 0.03, "LDA": 0.03}, "r²SCAN+rVV10": {"anions'_mean_travel_against_the_cations_A": 0.476, "effective_charge_of_an_anion_over_that_travel_e": -1.96, "images": {"charge_switched_uC_per_cm2": [0.0, 1.3, 1.7, 3.5, 6.1, 10.9, 18.0, 28.4, 39.9, 55.6, 70.1, 78.2, 85.7], "energy_meV_per_formula_unit": [0.0, 0.3, 0.5, 1.9, 4.9, 12.4, 25.6, 40.4, 42.8, 48.8, 59.1, 54.1, 48.3], "largest_force_left_eV_per_A": 0.06}}, "top": {"r²SCAN+rVV10": {"a_b_c_A": [5.252, 5.055, 5.071], "volume_per_cation_site_A3": 33.66, "by_element": {"Fe": {"coordination": 5.0, "bond_A": 1.998, "bader_charge_e": 1.88}, "Zr": {"coordination": 6.2, "bond_A": 2.127, "bader_charge_e": 2.68}, "O": {"coordination": 3.1, "bond_A": 2.114, "bader_charge_e": -1.33}}, "mean_anion_shifts_from_fluorite_A": {"tetragonal_along_a": 0.324, "polar_along_c": -0.135, "antipolar_along_c": 0.148}, "moment_muB": 20.0}, "gap_eV": {"r²SCAN+rVV10": 1.92, "HSE06": 3.78}}}, "across the cation planes": {"motion": "The threefold oxygens go on through a plane of cations, by the Pbcm structure. That moves charge the opposite way to the other two routes.", "barrier_meV_per_formula_unit": {"r²SCAN+rVV10": 123.3, "r²SCAN": 134.1, "PBEsol": 117.6, "LDA": 115.0, "HSE06": 151.4}, "polarisation_uC_per_cm2": {"r²SCAN+rVV10": 73.0, "r²SCAN": 74.3, "PBEsol": 72.4}, "no_polarisation": {"LDA": "The gap falls under 0.15 eV on this route."}, "steepest_slope_as_a_field_there_and_back_MV_per_cm": {"r²SCAN+rVV10": [13.4, 11.1], "r²SCAN": [14.6, 11.9], "PBEsol": [13.7, 11.6]}, "reversed_state's_energy_meV_per_formula_unit": {"r²SCAN+rVV10": 23.0, "r²SCAN": 22.2, "PBEsol": 19.0, "LDA": 20.7}, "r²SCAN+rVV10": {"anions'_mean_travel_against_the_cations_A": 0.789, "effective_charge_of_an_anion_over_that_travel_e": -2.01, "images": {"charge_switched_uC_per_cm2": [0.0, 9.3, 22.4, 38.8, 57.7, 80.1, 96.2, 110.8, 124.2, 136.3, 146.0], "energy_meV_per_formula_unit": [0.0, 8.8, 41.1, 84.6, 113.8, 123.5, 113.6, 86.1, 56.6, 34.2, 23.0], "largest_force_left_eV_per_A": 0.08}}, "top": {"r²SCAN+rVV10": {"a_b_c_A": [5.248, 4.969, 5.06], "volume_per_cation_site_A3": 32.98, "by_element": {"Fe": {"coordination": 4.9, "bond_A": 2.001, "bader_charge_e": 1.84}, "Zr": {"coordination": 6.3, "bond_A": 2.129, "bader_charge_e": 2.67}, "O": {"coordination": 3.1, "bond_A": 2.101, "bader_charge_e": -1.32}}, "mean_anion_shifts_from_fluorite_A": {"tetragonal_along_a": 0.351, "polar_along_c": 0.675, "antipolar_along_c": 0.659}, "moment_muB": 20.0}, "gap_eV": {"r²SCAN+rVV10": 1.65, "HSE06": 3.57}}}}, "easiest_uniform_route": {"r²SCAN+rVV10": "with the layers changing roles", "r²SCAN": "with the layers changing roles", "PBEsol": "with the layers changing roles", "HSE06": "with the layers changing roles"}, "lowest_free_path_found": {"search": "PET-MAD relaxed 8 paths, towards 2 reversed states. The one that was kept, by its r²SCAN+rVV10 top, began as the route with the layers changing roles, taken as a moving front. It has 1 high summit in PET-MAD, of which r²SCAN+rVV10 refined 1.", "barrier_meV_per_formula_unit": null}, "changes": {"from": "ZrO2, stress-free", "the barrier to uniform reversal with the layers changing roles, in meV per formula unit": "Not compared, as the two cases' bands pass by different structures halfway.", "the barrier to uniform reversal across the cation planes, in meV per formula unit": {"r²SCAN+rVV10": -5.8, "r²SCAN": -8.3, "PBEsol": -17.2, "LDA": -15.7, "HSE06": -12.4, "methods_agree_on_the_sign": "yes"}, "the polarisation that reverses across the cation planes, in μC/cm²": {"r²SCAN+rVV10": 6.5, "r²SCAN": 6.5, "PBEsol": 6.2, "methods_agree_on_the_sign": "yes among these, but there is no value in LDA"}}, "r²SCAN+rVV10_structure_at_the_top_with_the_layers_changing_roles": {"cell_A": [[10.504, 0.0, 0.0], [0.0, 10.11, 0.0], [0.0, 0.0, 10.142]], "fractional_positions": {"Fe": "0.0136 0.0100 0.0236; 0.2391 0.4975 0.2817; 0.5217 0.4953 0.5217; 0.4892 0.7192 0.7447", "Zr": "0.0032 0.9987 0.5241; 0.9874 0.2506 0.2717; 0.9924 0.2547 0.7754; 0.0120 0.4920 0.0301; 0.0015 0.5003 0.5171; 0.9895 0.7609 0.2693; 0.9814 0.7528 0.7707; 0.2436 0.0040 0.2697; 0.2497 0.0234 0.7431; 0.2617 0.2618 0.0359; 0.2568 0.2740 0.5197; 0.2415 0.5100 0.7684; 0.2535 0.7355 0.0368; 0.2554 0.7477 0.5140; 0.5146 0.0101 0.0342; 0.5097 0.9841 0.5368; 0.4896 0.2635 0.2901; 0.4894 0.2592 0.7786; 0.5141 0.4958 0.0297; 0.4893 0.7498 0.2774; 0.7357 0.9917 0.2828; 0.7418 0.9943 0.7843; 0.7594 0.2528 0.0238; 0.7527 0.2505 0.5296; 0.7413 0.4942 0.2769; 0.7379 0.4989 0.7739; 0.7587 0.7610 0.0294; 0.7543 0.7513 0.5294", "O": "0.1666 0.1070 0.1187; 0.0802 0.1056 0.3666; 0.1555 0.1270 0.6125; 0.0900 0.0941 0.8652; 0.1042 0.3537 0.1442; 0.1418 0.3766 0.3961; 0.0992 0.3813 0.6500; 0.1495 0.3741 0.8980; 0.1703 0.5913 0.1297; 0.0831 0.6200 0.3770; 0.1514 0.6233 0.6285; 0.0935 0.6369 0.8899; 0.1029 0.8591 0.1168; 0.1435 0.8700 0.3907; 0.1055 0.8819 0.6645; 0.4169 0.1519 0.1335; 0.3277 0.1513 0.3732; 0.4027 0.1274 0.6375; 0.3459 0.1139 0.8932; 0.3549 0.3947 0.1624; 0.4003 0.3893 0.4198; 0.3414 0.3687 0.6710; 0.3952 0.3852 0.9078; 0.4189 0.6510 0.1120; 0.3259 0.6474 0.3572; 0.4014 0.6163 0.6152; 0.3306 0.6863 0.8593; 0.3539 0.8934 0.1276; 0.3921 0.8857 0.4000; 0.3572 0.8737 0.6583; 0.6663 0.1071 0.1262; 0.5776 0.1056 0.3810; 0.6626 0.0973 0.6261; 0.5911 0.1184 0.8796; 0.6074 0.3631 0.1498; 0.6474 0.3620 0.3965; 0.5979 0.3581 0.6449; 0.6460 0.3700 0.8991; 0.6676 0.6091 0.1219; 0.5800 0.6021 0.3696; 0.6592 0.6000 0.6165; 0.5742 0.6057 0.8639; 0.6014 0.8691 0.1564; 0.6392 0.8612 0.4050; 0.6033 0.8494 0.6573; 0.6423 0.8788 0.9122; 0.9166 0.1396 0.1152; 0.8316 0.1398 0.3749; 0.9137 0.1433 0.6226; 0.8347 0.1512 0.8660; 0.8568 0.3844 0.1469; 0.8922 0.3825 0.3973; 0.8492 0.3814 0.6495; 0.8987 0.3914 0.8964; 0.9182 0.6412 0.1225; 0.8345 0.6407 0.3756; 0.9043 0.6377 0.6283; 0.8272 0.6513 0.8699; 0.8494 0.8809 0.1589; 0.8911 0.8836 0.4023; 0.8528 0.8841 0.6500; 0.9078 0.8912 0.9038"}}, "notes_on_the_results": {"doubts": ["On the route across the cation planes, in r²SCAN+rVV10, r²SCAN, PBEsol and LDA, an atom ends on another site than its own, as when it fills a vacancy. That hop is part of the route's energies and of the charge that it moves.", "In images of the route across the cation planes, our DFT code warned of lower_energy_magnetic_state.", "The structure found as the free path's top lies no higher than an end of its path in r²SCAN+rVV10 (32.3 meV per formula unit), r²SCAN (33.3 meV per formula unit), PBEsol (25.9 meV per formula unit) and LDA (18.3 meV per formula unit), so no barrier is given."]}, "run_times": ["tighter r²SCAN+rVV10 relaxations of the phases in our DFT code, 12 runs (94 atoms): 72 to 634 s each on 8 vCPUs (AMD EPYC, Intel Xeon).", "one route's r²SCAN+rVV10 relaxations and elastic bands in our DFT code, with starts and steps from PET-MAD, 3 runs (94 atoms): 2,309 to 3,432 s each on 8 vCPUs (AMD EPYC, Intel Xeon).", "a search for paths with PET-MAD, and its r²SCAN+rVV10 saddles in our DFT code, 2 runs (94 atoms): 2,331 to 2,729 s each on 16 vCPUs (Intel Xeon, Intel Xeon Platinum 8488C).", "r²SCAN+rVV10 single points in our DFT code, with a search for lower electronic states and Bader charges (94 atoms): 2,567 s on 16 vCPUs (Intel Xeon Platinum 8488C).", "the phases, bands and saddle relaxed again in r²SCAN, in our DFT code, with steps from PET-MAD (94 atoms): 5,253 s on 8 vCPUs (AMD EPYC 9755).", "tighter r²SCAN relaxations of the phases in our DFT code (94 atoms): 439 s on 8 vCPUs (AMD EPYC).", "r²SCAN single points in our DFT code, with a search for lower electronic states (94 atoms): 3,415 s on 16 vCPUs (Intel Xeon).", "the phases, bands and saddle relaxed again in PBEsol, in our DFT code, with steps from PET-MAD (94 atoms): 2,010 s on 8 vCPUs (Intel Xeon).", "tighter PBEsol relaxations of the phases in our DFT code (94 atoms): 296 s on 8 vCPUs (AMD EPYC).", "PBEsol single points in our DFT code, with a search for lower electronic states (94 atoms): 1,269 s on 16 vCPUs (Intel Xeon).", "the phases, bands and saddle relaxed again in LDA, in our DFT code, with steps from PET-MAD (94 atoms): 1,804 s on 8 vCPUs (Intel Xeon).", "tighter LDA relaxations of the phases in our DFT code (94 atoms): 422 s on 8 vCPUs (Intel Xeon).", "LDA single points in our DFT code, with a search for lower electronic states (94 atoms): 715 s on 16 vCPUs (Intel Xeon).", "HSE06 single points in our DFT code, with a search for lower electronic states (94 atoms): 4,213 s on 16 vCPUs (AMD EPYC 9R45).", "r²SCAN+rVV10 single points in our DFT code, with a search for lower electronic states and Berry phases (94 atoms): 2,149 s on 16 vCPUs (AMD EPYC).", "r²SCAN single points in our DFT code, with a search for lower electronic states and Berry phases (94 atoms): 4,987 s on 16 vCPUs (Intel Xeon).", "PBEsol single points in our DFT code, with a search for lower electronic states and Berry phases (94 atoms): 3,186 s on 16 vCPUs (Intel Xeon).", "LDA single points in our DFT code, with a search for lower electronic states and Berry phases (94 atoms): 2,742 s on 16 vCPUs (Intel Xeon).", "r²SCAN+rVV10 single points in our DFT code, with a search for lower electronic states, 2 runs (94 atoms): 441 to 452 s each on 16 vCPUs (AMD EPYC, Intel Xeon)."]}